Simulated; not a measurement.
{"formula": "La3Pt2Si4", "space_group": "C2/m", "property": "plasma frequency and Fermi velocity", "method": {"name": "r²SCAN", "program": "The DFT code and BoltzTraP2 26.3.1", "known_error": "In our tests on 28 metals, its plasma frequencies missed the measured ones by 13% in the median and were mostly too high, most of all in the magnets Fe and FeSn, at 1.7 and 2.6 times the measured."}, "notes": ["BoltzTraP2 interpolated the bands from 2393 irreducible k-points. The sums over the Fermi surface are at 300 K, without spin–orbit coupling. The plasma frequency is Drude's, unscreened. All electrons are taken to have one mean free path λ, which isn't calculated. Correlations that make electrons heavier are left out."], "values": {"plasma_frequency_eV": 2.7, "rms_fermi_velocity_1e5_m_per_s": 3.77, "resistivity_times_mean_free_path_1e-16_ohm_m2": 27.5, "lowest_plasma_frequency_eV": 2.04, "highest_plasma_frequency_eV": 3.16, "resistivity_times_mean_free_path_along_best_axis_1e-16_ohm_m2": 21.3, "resistivity_times_mean_free_path_along_worst_axis_1e-16_ohm_m2": 43.7}, "structure": {"cell": {"a": 11.467, "b": 4.182, "c": 8.459, "beta": 98.58}, "sites": [["La", "2a", 0, 0, 0], ["La", "4i", 0.3345, 0, 0.3359], ["Pt", "4i", 0.3919, 0, 0.7225], ["Si", "4i", 0.0517, 0, 0.3854], ["Si", "4i", 0.2753, 0, 0.9352]], "relaxed_in": "r²SCAN", "starting_structure": "a calculated one from the Alexandria database"}, "ground_state": {"method": "r²SCAN", "program": "dft", "energy_above_hull_meV_per_atom": 19, "magnetic_order": "none"}, "notes_on_the_results": {"notes": ["The plasma frequency is 3.16 eV along b, 2.77 at 9° from [10−1] and 2.04 at 25° from the normal to the ab plane, with a root mean square of 2.70. On their own k-mesh, these sums have 0.44 states per eV and atom at the Fermi level.", "The resistivity times λ is 21.3 × 10⁻¹⁶ Ω m² along b, 25.6 at 20° from a and 43.7 at 20° from the normal to the ab plane, with a harmonic mean of 27.5."]}, "run_times": {"this_property": ["r²SCAN single point with band energies, 8 runs (9 atoms, 240 k-points): from 14 s (bands at 112 k-points) to 36 s (bands at 1,196 k-points) on 16 vCPUs (AMD EPYC), summing to 3.1 min.", "BoltzTraP2, band interpolation and Boltzmann transport, 4 runs (9 atoms, 6 bands): from 2 s (112 irreducible k-points) to 24 s (2,393 irreducible k-points) on 4 vCPUs (AMD EPYC), summing to 31 s.", "Together these used 51 vCPU-minutes."]}}